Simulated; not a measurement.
{"formula": "PbMnIn2I6", "space_group": "R3", "property": "altermagnetism and spin splitting", "method": {"name": "r²SCAN+U+rVV10 (U = 1.7 eV on Mn)", "program": "dft", "known_error": "Its classing of a given order agreed with a second analysis for all 137 antiferromagnets in our tests, so it is as sure as the calculated order and structure."}, "notes": ["The values leave out spin–orbit coupling.", "The remaining notes are on the crystal's structure and ground state.", "In our tests on five chlorides and bromides, the gap in r²SCAN with a U was up to 1.5 eV too narrow.", "With spin–orbit coupling a gap in r²SCAN+U+rVV10 is usually too narrow, so it needn't be nearer the real one than the gap without.", "r²SCAN+U+rVV10 can choose the wrong magnetic order, or give one to a crystal that really has none."], "caution": "The crystal's structure or ground state is in some doubt; see the notes after the results.", "values": {"is_altermagnet": false, "largest_spin_moment_within_a_sphere_μB": 4.6}, "structure": {"cell": {"a": 8.304, "c": 20.404}, "sites": [["Pb", "3a", 0, 0, 0], ["Mn", "3a", 0, 0, 0.4983], ["In", "3a", 0, 0, 0.2869], ["In", "3a", 0, 0, 0.7919], ["I", "9b", 0.0129, 0.4108, 0.2407], ["I", "9b", 0.0803, 0.719, 0.0789]], "relaxed_in": "r²SCAN+U+rVV10 (U = 1.7 eV on Mn)", "starting_structure": "a calculated one from the Alexandria database"}, "ground_state": {"method": "r²SCAN+U+rVV10", "program": "dft", "energy_above_hull_meV_per_atom": 75, "magnetic_order": "antiferromagnetic"}, "notes_on_the_results": {"notes": ["In the calculated order, spins are opposed in 2/3 of the Mn–Mn pairs at 8.30 Å and in 1/3 at 8.32 Å. The real crystal's pattern can be another.", "It isn't an altermagnet, since a translation takes one spin's atoms to the other's, which makes the two spins' bands the same at every k-point. None of the orders that were searched is one.", "The remaining notes are on the crystal's structure and ground state.", "The ground state's band edges weren't searched for again with spin–orbit coupling, so its gap with that may be too wide."]}}